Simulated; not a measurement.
{"formula": "VPt3", "space_group": "I4/mmm", "property": "relaxed structure and ground state", "method": {"name": "r²SCANh", "program": "dft", "in_general": "The crystal is relaxed with density functional theory in a plane-wave PAW code, using r²SCANh, a hybrid of r²SCAN with a tenth of exact exchange, with spin. DFT starts from a learned potential's guess (PET-MAD or PET-OMat) where that lies near the starting structure, and from the starting structure too where the guess goes far. A few collinear magnetic orders are tried wherever a moment survives, and the relaxation keeps the starting symmetry unless such an order lowers it. All this is at 0 K, for perfectly ordered crystals, without zero-point energy, spin–orbit coupling, a Hubbard U or long-range dispersion forces. Here r²SCAN relaxes each crystal first and searches its magnetic orders. r²SCANh then relaxes it again on a coarser k-mesh, and its energy is corrected to the usual mesh by the change that r²SCAN shows between the two. That leaves an error of about 2 meV per atom in an insulator, and up to 20 in a metal. Where both functionals give a crystal no moments and a gap of over 0.15 eV, and r²SCAN shows that the coarser mesh displaces its structure, that is corrected in the same way.", "caveats": ["In a magnetic alloy or element, r²SCANh has several states of the d orbitals, and one of lower symmetry may lie below this one. In our tests in HSE06 one did in four of eight such metals, by 0.04 to 0.21 eV per atom. Opposed spins can themselves lower the symmetry and reach such a state, so the difference between the two orders may be off by as much."]}, "notes": ["In a magnetic alloy or element, r²SCANh has several states of the d orbitals, and one of lower symmetry may lie below this one. In our tests in HSE06 one did in four of eight such metals, by 0.04 to 0.21 eV per atom. Opposed spins can themselves lower the symmetry and reach such a state, so the difference between the two orders may be off by as much.", "r²SCANh began from r²SCAN's result, and ran on a coarser k-mesh. Its energy is corrected to the usual mesh by the change that r²SCAN shows between the two, which in a metal leaves it uncertain by 5 to 20 meV per atom."], "values": {"volume_Å3_per_atom": 14.68, "density_g_per_cm3": 17.99, "band_gap_eV": 0.0, "magnetic_order": "antiferromagnetic", "net_spin_moment_μB_per_formula_unit": 0.0, "largest_atomic_spin_moment_μB": 1.59}, "structure": {"cell": {"a": 3.846, "c": 7.94}, "sites": [["V", "2a", 0, 0, 0], ["Pt", "2b", 0, 0, 0.5], ["Pt", "4d", 0, 0.5, 0.25]], "relaxed_in": "r²SCANh", "starting_structure": "a measured one from the Crystallography Open Database", "before_relaxation": {"space_group": "I4/mmm", "cell": {"a": 3.861, "c": 7.824}, "sites": [["V", "2a", 0, 0, 0], ["Pt", "2b", 0, 0, 0.5], ["Pt", "4d", 0, 0.5, 0.25]]}}, "measured": ["Measured at an unlisted temperature: a = 3.861 Å and c = 7.824 Å (Dwight et al., Acta Crystallographica 14, 75, 1961; COD 2311011). The relaxed volume is 0.7% larger."], "notes_on_the_results": {"notes": ["Relaxed VPt₃: space group I4/mmm, 4 atoms in the primitive cell, 14.68 Å³ per atom, 17.99 g/cm³", "Neighbours: V has 12 Pt (4 at 2.72 and 8 at 2.76 Å) [cuboctahedron]. Pt1 has 4 V at 2.72 Å and 8 Pt at 2.76 Å [cuboctahedron]. Pt2 has 8 Pt (4 at 2.72 and 4 at 2.76 Å) and 4 V at 2.76 Å [cuboctahedron]. The shortest V–V distance is 3.85 Å.", "Formation energy: −0.568 eV per atom, from bcc V (space group Im-3m) and fcc Pt (space group Fm-3m, ferromagnetic in the lowest state that our search found in r²SCANh, unlike the real metal).", "Magnetism: antiferromagnetic, with no net moment. Spins are opposed in all of the V–V pairs at 3.85 Å and in half at 4.81 Å. The spins form alternating (110) layers, 2.7 Å apart. The moments within atomic spheres, whose radii are about 0.4 of each atom's shortest bond and so grow with it, are V ±1.59, Pt1 ±0.09 μB. r²SCAN searched the magnetic orders from five collinear starts, and its best with opposed spins was then relaxed in r²SCANh, as were parallel spins. In r²SCANh it lies 15.5 meV per V below them, give or take 80 on these k-meshes, which is too little to rank them. In r²SCAN itself, the best order with opposed spins lies 21 meV per V below parallel spins.", "r²SCAN had relaxed the crystal to 14.74 Å³ per atom.", "Band gap (r²SCANh): none, so it is a metal."]}, "run_times": {"this_calculation": ["The learned potential PET-OMat, first guess at the structure, which DFT may not use (4 atoms): 9 s on 4 vCPUs (Intel Xeon).", "r²SCAN single point, 9 runs: from 3 s (4 atoms, 147 k-points, spin-polarised) to 29 s (4 atoms, 3,456 k-points, spin-polarised) on 4 vCPUs, summing to 1.7 min.", "r²SCAN single point, 2 runs (8 atoms, spin-polarised): 18 s (800 k-points) and 20 s (1,728 k-points) on 16 vCPUs (AMD EPYC).", "r²SCAN relaxation (4 atoms, 600 k-points, spin-polarised, 4 steps): 6 s on 4 vCPUs (AMD EPYC).", "r²SCAN relaxation, 2 runs (spin-polarised, 4 steps): 9 s (4 atoms, 3,456 k-points) and 23 s (8 atoms, 1,728 k-points) on 16 vCPUs (AMD EPYC).", "r²SCAN relaxation, 2 runs (8 atoms, spin-polarised): 90 s (375 k-points, 5 steps) and 2.2 min (810 k-points, 4 steps) on 16 vCPUs.", "r²SCAN single point (8 atoms, 810 k-points, spin-polarised): 89 s on 16 vCPUs (Intel Xeon).", "r²SCANh single point, 4 runs (spin-polarised): from 1.7 min to 7.3 min (both of those: 4 atoms, 432 k-points) on 16 vCPUs, summing to 20 min.", "r²SCANh relaxation, 2 runs (spin-polarised): 5.8 min (4 atoms, 432 k-points, 4 steps) and 18 min (8 atoms, 216 k-points, 5 steps) on 16 vCPUs.", "Together these used 13 vCPU-hours."]}}